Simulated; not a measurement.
{"formula": "Na2CuP", "space_group": "Cmcm", "property": "electronic permittivity and Born charges", "method": {"name": "HSE06 perturbation theory, with the ions held, on the structure from r²SCAN", "program": "dft", "known_error": "In our tests of HSE06 on 19 crystals without moments, the electronic permittivity was typically 2% from the measured one, and at worst 35% too low."}, "notes": ["Those differ slightly, which adds to the error of any difference between the runs, and can by itself fail a check.", "The indices and the reflectance, at normal incidence, hold well below the gap and above the vibrations, and the polarisability is by Clausius and Mossotti's relation. A single permittivity is a mean over directions, and the single index and the reflectance follow from the mean electronic permittivity. The principal indices are listed lowest first, and the birefringence is their spread.", "Tensors have x along a and y in the plane of a and b, and a Born tensor is that of the atom at its site's listed position, with a row for each direction of the field.", "The structure's stability wasn't tested in HSE06."], "caution": "Some of these results are doubtful; see the notes after them.", "values": {"electronic_permittivity": 7.44, "refractive_index": 2.73, "principal_refractive_indices": [2.379, 2.676, 3.081], "birefringence": 0.702, "reflectance_below_the_gap": 0.215, "electronic_polarisability_Å3_per_formula_unit": 12.6, "electronic_permittivity_tensor": [[5.66, 0, 0], [0, 7.16, 0], [0, 0, 9.49]], "born_charges_e": [{"site": "Na", "mean": 1.12, "tensor": [[1.17, 0.04, 0], [0.17, 1.14, 0], [0, 0, 1.06]]}, {"site": "Cu", "mean": 0.17, "tensor": [[-0.57, 0, 0], [0, 0.45, -0.59], [0, -1.13, 0.63]]}, {"site": "P", "mean": -2.41, "tensor": [[-1.77, 0, 0], [0, -2.72, 0], [0, 0, -2.75]]}]}, "structure": {"cell": {"a": 8.632, "b": 6.928, "c": 5.186}, "sites": [["Na", "8g", 0.1728, 0.3573, 0.25], ["Cu", "4a", 0, 0, 0], ["P", "4c", 0, 0.7398, 0.25]], "relaxed_in": "r²SCAN", "starting_structure": "a measured one from the Crystallography Open Database"}, "ground_state": {"method": "r²SCAN", "program": "dft", "energy_above_hull_meV_per_atom": 0, "magnetic_order": "none"}, "notes_on_the_results": {"notes": ["The field's first k-mesh was too coarse, so HSE06's response is from a finer one.", "Where the gap without exact exchange is narrow or closed, as it is here, HSE06's electronic permittivity can be far off.", "The remaining notes are on the crystal's structure and ground state.", "At its size, the gap in r²SCAN is typically 20 to 40% too narrow, by our tests, and can be under half the real one."]}, "run_times": {"this_property": ["HSE06 single point (8 atoms, 75 k-points): 12 s on 16 vCPUs (AMD EPYC).", "HSE06 DFPT permittivity and Born charges with their ground state (8 atoms, 75 k-points): 16 min on 16 vCPUs (AMD EPYC).", "r²SCAN DFPT permittivity and Born charges with their ground state (8 atoms, 75 k-points): 45 s on 16 vCPUs (AMD EPYC).", "r²SCAN DFPT permittivity and Born charges with their ground state (8 atoms, 144 k-points, 480-point k-mesh for the density and further k-points of its own for the field's response): 27 s on 16 vCPUs (AMD EPYC).", "HSE06 DFPT permittivity and Born charges with their ground state (8 atoms, 250 k-points, further k-points of its own for the field's response): 2.2 min on 32 vCPUs (AMD EPYC).", "Together these used 5.9 vCPU-hours."]}}